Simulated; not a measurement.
{"formula": "Ca(NH3BH3)2(BH4)2", "space_group": "Aea2", "property": "relaxed structure and formation energy", "method": {"name": "r²SCAN+rVV10", "program": "dft", "known_error": "On layered crystals in our tests, it missed measured formation enthalpies by 0.08 eV per atom and volumes by 1.9% on average. Its competing phases and elements may have used any of our builds. Put on one zero, their energies agreed within 0.13 meV per atom in nine of ten, but about one magnetic run in fifty ended in another state."}, "notes": ["A learned potential took the relaxation's first steps, and DFT finished it. No distortion of lower symmetry was looked for, except any that an order of spins or orbitals brings, so the crystal may be unstable against one.", "The hull is built from a list of measured and predicted phases of these elements, in the same method. Most of those were relaxed by a learned potential and then loosely by DFT, which in a few left the potential's cell as it was.", "The formation energy leaves out zero-point energy, which matters with so much hydrogen, and in our tests those of compounds rich in N–H bonds lay 0.06 to 0.19 eV per atom below their measured enthalpies.", "A label such as B1 counts that element's sites, in the structure's order.", "The formation energy is relative to fcc Ca, α-rhombohedral B, N₂ molecules and H₂ molecules.", "Our list of phases has no other structure of this formula, so none was compared.", "The relaxed crystal is itself among the listed phases, one from the Materials Project.", "The gap in r²SCAN+rVV10 is typically 20 to 30% too narrow, by our tests."], "values": {"formation_energy_eV_per_atom": -0.356, "energy_above_hull_meV_per_atom": 21, "cohesive_energy_eV_per_atom": 3.46, "band_gap_eV": 6.1, "gap_is_direct": false, "least_direct_gap_eV": 6.12, "density_g_per_cm3": 1.04, "volume_Å3_per_atom": 7.77, "magnetic_order": "none", "dimensions_of_bonding": 2, "is_polar": true, "nearest_neighbours_Å": {"N–H": 1.02, "B–H": 1.21, "Ca–H": 2.37}, "neighbours": {"Ca": "12 H at 2.37 to 2.44 Å", "B1": "3 H (1 at 1.21 and 2 at 1.22 Å) and 1 N at 1.58 Å", "B2": "4 H (3 at 1.22 and 1 at 1.23 Å)", "N": "3 H at 1.02 Å and 1 B at 1.58 Å", "H1, H3 and H4": "1 N at 1.02 Å", "H2, H5, H6, H8, H9 and H10": "1 B at 1.22 to 1.23 Å and 1 Ca at 2.37 to 2.44 Å", "H7": "1 B at 1.21 Å"}, "lowest_mixture_of_other_formulas": [{"formula": "H2", "space_group": "I4/mmm", "share_of_atoms": 0.444, "formation_energy_eV_per_atom": -0.004, "structure_is_from": "the Materials Project"}, {"formula": "Ca(BH4)2", "space_group": "Fddd", "share_of_atoms": 0.407, "formation_energy_eV_per_atom": -0.408, "structure_is_from": "the Materials Project"}, {"formula": "BN", "space_group": "P6_3/mmc", "share_of_atoms": 0.148, "formation_energy_eV_per_atom": -1.409, "structure_is_from": "the Materials Project"}], "energy_above_that_mixture_meV_per_atom": 21}, "structure": {"cell": {"a": 8.055, "b": 12.966, "c": 8.037}, "sites": [["Ca", "4a", 0, 0, 0.004], ["B", "8b", 0.062, 0.2144, 0.0766], ["B", "8b", 0.2266, 0.492, 0.2319], ["N", "8b", 0.0008, 0.1822, 0.4925], ["H", "8b", 0.0685, 0.1952, 0.3868], ["H", "8b", 0.0599, 0.3334, 0.6244], ["H", "8b", 0.0727, 0.1394, 0.5712], ["H", "8b", 0.0958, 0.364, 0.9582], ["H", "8b", 0.1308, 0.0108, 0.2729], ["H", "8b", 0.1392, 0.1658, 0.9726], ["H", "8b", 0.1535, 0.2357, 0.1912], ["H", "8b", 0.1414, 0.0662, 0.7684], ["H", "8b", 0.1792, 0.4136, 0.3029], ["H", "8b", 0.2147, 0.4789, 0.0819]], "relaxed_in": "r²SCAN+rVV10", "before_relaxation": {"source": "a calculated one from the Open Quantum Materials Database", "space_group": "Aea2", "cell": {"a": 8.031, "b": 13.155, "c": 7.98}, "sites": [["Ca", "4a", 0, 0, 0], ["B", "8b", 0.0559, 0.2093, 0.0807], ["B", "8b", 0.2268, 0.4913, 0.2285], ["N", "8b", 0.001, 0.1856, 0.5032], ["H", "8b", 0.0489, 0.1932, 0.3833], ["H", "8b", 0.0697, 0.3388, 0.6182], ["H", "8b", 0.0908, 0.1506, 0.5753], ["H", "8b", 0.0964, 0.3652, 0.9966], ["H", "8b", 0.1283, 0.007, 0.2692], ["H", "8b", 0.1385, 0.1642, 0.9755], ["H", "8b", 0.1419, 0.226, 0.2028], ["H", "8b", 0.1461, 0.0665, 0.7684], ["H", "8b", 0.1773, 0.4139, 0.2987], ["H", "8b", 0.2124, 0.4806, 0.0763]]}}, "notes_on_the_results": {"notes": ["The strongest bonds, judged by their lengths, form layers, and the shortest contact between those is H–H at 1.79 Å. Between atoms other than H it is B–N at 3.40 Å.", "No moments survive from a start with parallel spins.", "The band gap is indirect, from the zone-boundary point k = (0, 1, 0) to Γ. The least direct gap lies at the zone-boundary point k = (0, 1, 0). Here k is in the reciprocal axes of the conventional cell."]}, "run_times": {"relaxation_and_ground_state": ["The learned potential PET-MAD, first guess at the structure, which DFT may not use (54 atoms): 24 s on 4 vCPUs (Intel Xeon).", "r²SCAN+rVV10 single point (54 atoms, 3×3×3 k-mesh, spin-polarised): 14 s on 16 vCPUs (Intel Xeon).", "r²SCAN+rVV10 relaxation, 2 runs (54 atoms): 9 s (90 k-points, 2 steps) and 19 s (3×3×3 k-mesh, 9 steps) on 16 vCPUs.", "r²SCAN+rVV10 single point with band energies, 2 runs (54 atoms, 3×3×3 k-mesh): 7 s (bands at 33 k-points) and 7 s (bands at 8 k-points) on 16 vCPUs.", "Together these used 17 vCPU-minutes."]}}